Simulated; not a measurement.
{"formula": "CoAm2(SO4)2(TeO3)2", "space_group": "P-1", "property": "band gap", "method": {"name": "HSE06, without phonons or spin–orbit coupling", "program": "our DFT code", "known_error": "We have no test on such magnets, and in our tests on four magnetic dioxides of actinides HSE06 missed the measured gap by 0.3 eV on average."}, "notes": ["With americium this gap may depend on the code: in our one test, of its diiodide, VASP's was 0.4 eV narrower than our DFT code's.", "Excitations within a partly filled d shell can absorb light far below this gap.", "HSE06 with spin–orbit coupling isn't set up here for magnets.", "Spin–orbit coupling, which is left out, splits a partly filled f shell, and may change this gap markedly.", "Coordinates of k are in the reciprocal axes of the conventional cell.", "The remaining notes are on the crystal's structure and ground state.", "Nearly all the compounds of Am from which the hull is built are copies of like elements' compounds, so a missing competing phase is likelier than usual.", "A partly filled 5f shell has several states in r²SCAN, and a calculation can end in one that is up to 0.1 eV per atom above the lowest, with another gap and another ranking of the magnetic orders. In our tests against measurement, r²SCAN bound trivalent americium too weakly, by about 0.8 eV for each Am atom, and tetravalent by 0.4. So it can make americium divalent where it really isn't.", "The ground state's moments on americium are the spins alone, without the orbital moments that spin–orbit coupling brings. In trivalent americium, the usual kind, the orbital moment cancels the spin, so americium may really have no moment.", "r²SCAN puts the filled 5f levels of americium too high and the empty ones too low, so the real gap may be much wider than r²SCAN's, as it was by 1.5 to 2 eV in our tests of three dioxides.", "The ground state's two gaps alone don't show whether spin–orbit coupling has inverted the bands.", "r²SCAN+U can choose the wrong magnetic order, or give one to a crystal that really has none."], "caution": "The crystal's structure or ground state is in some doubt; see the notes after the results.", "values": {"band_gap_eV": 3.2, "gap_type": "direct", "valence_top_at": "zone-boundary point k = (0.5, 0, 0)", "conduction_bottom_at": "zone-boundary point k = (0.5, 0, 0)", "least_direct_gap_eV": 3.2, "band_gap_with_spin_orbit_eV": null, "sizes_of_the_largest_moments_within_atomic_spheres_μB": {"Am": 5.46, "Co": 2.63}}, "structure": {"cell": {"a": 5.361, "b": 8.034, "c": 8.209, "alpha": 63.97, "beta": 72.89, "gamma": 86.17}, "sites": [["Co", "1a", 0, 0, 0], ["Am", "2i", 0.0868, 0.2523, 0.5152], ["Te", "2i", 0.4824, 0.733, 0.1574], ["S", "2i", 0.2259, 0.7549, 0.7543], ["O", "2i", 0.0791, 0.6009, 0.7616], ["O", "2i", 0.1191, 0.7794, 0.9286], ["O", "2i", 0.1925, 0.9236, 0.5857], ["O", "2i", 0.2536, 0.922, 0.1636], ["O", "2i", 0.2597, 0.5654, 0.3934], ["O", "2i", 0.278, 0.1894, 0.7576], ["O", "2i", 0.5041, 0.7188, 0.7296]], "relaxed_in": "r²SCAN+U (U = 2.3 eV on Co)", "starting_structure": "a guess, made by putting other elements into another crystal's structure, with its cell estimated from like compounds, by learned potentials and a fit to DFT's volumes"}, "ground_state": {"method": "r²SCAN+U", "program": "our DFT code", "energy_above_hull_meV_per_atom": 0, "band_gap_eV": 0.65, "band_gap_with_spin_orbit_eV": 0.41, "magnetic_order": "ferrimagnetic", "kind_of_order_is_decided_in_this_method": false}, "notes_on_the_results": {"notes": ["Both edges belong to the majority spin.", "The valence bands are as high at the zone-boundary point k = (0.5, −0.5, 0), to within 0.01 eV.", "The remaining notes are on the crystal's structure and ground state.", "The magnetic order is undecided, since the lowest states are too close to rank with confidence.", "The gap depends on the order: in r²SCAN+U and on the same k-points, another state, with opposed spins and no net moment, has a gap that is 0.09 eV wider."]}, "run_times": {"this_property": ["Our DFT code, HSE06 single point with band energies, 2 runs (21 atoms, 36 k-points, bands at 7 k-points, spin-polarised): 16 to 20 min each on 16 vCPUs (Intel Xeon).", "Our DFT code, PBEsol+U single point, 2 runs (21 atoms, 12 k-points, spin-polarised): 12 to 30 s each on 4 vCPUs (AMD EPYC).", "Our DFT code, PBEsol+U search for the lowest filling of the orbitals (21 atoms, 12 k-points, spin-polarised, light settings): 96 s on 4 vCPUs (AMD EPYC).", "Together these used 9.9 vCPU-hours."]}}